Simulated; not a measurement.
{"formula": "Sc4HfAl2", "space_group": "R-3m", "property": "electric field gradients and quadrupole couplings", "method": {"name": "r²SCAN", "program": "dft", "known_error": "In our tests on 74 crystals, none a known magnet or with a U, 83 quadrupole couplings lay typically 10% from the measured ones, but small ones can be far off, and in four salts with nearly degenerate d orbitals Fe's Mössbauer splittings were mostly 1.6 to 3 times too large."}, "notes": ["The gradients are for atoms at rest. Vzz is the tensor's principal value of largest size. A coupling is the size of eQVzz/h, for the isotope's tabulated quadrupole moment Q (Stone, IAEA, INDC(NDS)-0833, 2021). A site's number counts its element's sites in the structure's order.", "Spin–orbit coupling is left out, which can move the gradients at and beside Hf. In our tests it moved some heavy elements' by next to nothing, and Bi's in Bi₂Se₃ by over half.", "The gradients are those of the magnetic state, whose order, uneven filling of the orbitals or slight distortion can give a site a gradient or an asymmetry that the structure's symmetry forbids. Where it makes a site's atoms differ, the largest is given. An NQR line leaves out the hyperfine field of that order, which would split it."], "caution": "Some of these results are doubtful; see the notes after them.", "structure": {"cell": {"a": 4.853, "c": 22.09}, "sites": [["Sc", "6c", 0, 0, 0.1349], ["Sc", "6c", 0, 0, 0.407], ["Hf", "3a", 0, 0, 0], ["Al", "6c", 0, 0, 0.2713]], "relaxed_in": "r²SCAN", "starting_structure": "a calculated one from the Alexandria database"}, "values": {"sites": {"Sc1": {"Vzz_1e21_V_per_m2": -3.35, "asymmetry": 0.0, "isotope": "45Sc", "quadrupole_coupling_size_MHz": 17.8, "highest_NQR_line_MHz": 3.82}, "Sc2": {"Vzz_1e21_V_per_m2": 1.57, "asymmetry": 0.0, "isotope": "45Sc", "quadrupole_coupling_size_MHz": 8.33, "highest_NQR_line_MHz": 1.78}, "Hf": {"Vzz_1e21_V_per_m2": -4.36, "asymmetry": 0.0, "isotope": "177Hf", "quadrupole_coupling_size_MHz": 356, "highest_NQR_line_MHz": 76.2}, "Al": {"Vzz_1e21_V_per_m2": 0.65, "asymmetry": 0.0, "Vzz_axis": "along c (towards a neighbouring Sc)", "isotope": "27Al", "quadrupole_coupling_size_MHz": 2.31, "highest_NQR_line_MHz": 0.694}}}, "ground_state": {"method": "r²SCAN", "program": "dft", "energy_above_hull_meV_per_atom": 88, "magnetic_order": "antiferromagnetic"}, "notes_on_the_results": {"notes": ["By Löwdin's projections, Al's p orbital along the axis of Vzz holds 0.94 electrons, and the two across it 0.95 each on average. These counts move charge from anions to cations, so they compare only between sites with like neighbours, and to about 0.03 electron. In our tests an imbalance of under 0.2 electron followed the gradient poorly.", "At Sc1, Sc2 and Hf, a coarser mesh of k-points may change the gradient by up to a quarter, or by 0.04 × 10²¹ V/m² where it is small.", "The remaining notes are on the crystal's structure and ground state.", "Only some starts reach its moments, and DFT often gives such a metal moments that the real one lacks, so this one's may not be real."]}, "run_times": {"this_property": ["r²SCAN single point with electric field gradients, 2 runs (14 atoms, spin-polarised): 34 s (392 k-points) and 41 s (784 k-points) on 16 vCPUs (Intel Xeon).", "r²SCAN single point (14 atoms, 392 k-points, spin-polarised): 40 s on 16 vCPUs (Intel Xeon).", "Together these used 31 vCPU-minutes."]}}